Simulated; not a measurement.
{"material": "amorphous SiO₂/largely crystalline HfO₂ with an oxide layer of 75% Al and 25% Ti", "family": "dipole layers between amorphous silica and largely crystalline hafnia", "design": {"dopant": "Al", "codopant": "Ti", "share": 25}, "added_cations_1e14_per_cm2": {"Al": 5.44, "Ti": 1.81}, "method": "Learned potentials made this structure. NEP89 quenched the two films, and PET-MAD relaxed them, and then, with every mass set to 25 u, melted the middle of the stack at 5000 K, held it at 3200 K for 4.5 ps, cooled it to 1400 K in 9 ps and then to 100 K, and relaxed it. r²SCAN at 500 eV (PAW, Γ point, dipole correction) then relaxed it for up to 12 steps, towards 0.12 eV/Å. Atoms tagged 0 stayed where the potentials put them, and those tagged 2 moved as one body. The undoped stacks' and crystalline oxides' values were calculated beforehand in the DFT code, with the same PAW files. A threshold shift is the vacuum step of a blank, which is the same stack with a layer of HfO₂, less this stack's.", "check_against_measurements": "This method missed its check: for six elements, differences between mean shifts were 0.32 V off, where 0.25 was allowed and predicting no change gives 0.44. That supports a large change's direction, and not its size. The other quantities are unchecked. Measured with Al alone, in other stacks: +40 mV for each 10¹⁴/cm² (Suarez-Segovia et al., IEEE Electron Device Letters), and +0.12 V for 0.56 nm of its oxide (Zheng et al., IEEE Transactions on Electron Devices, 2022). Measured with Ti alone, in other stacks: about +0.25 V for 1 nm of its oxide (Maeng et al., Applied Physics Letters 96, 082905, 2010).", "limits": "There is no silicon channel, gate metal or fixed charge, and the layer was put at the interface by hand. The potentials have no explicit long-range electrostatics. PET-MAD's energies favour large dipoles more than r²SCAN's do, so it probably exaggerates differences between layers. The slab's free faces can set its gap. The melt's height is fixed by an assumed volume for each oxide, which the added thickness mostly repeats.", "note": "This is one small glass. Its step scatters from glass to glass by 0.6 to 1.2 V, depending on the layer, so only the mean of many is a prediction. A state's shares are as the DFT code divides it among the atoms, and another division would give other shares.", "zero_of_the_shifts": "The blank only adds HfO₂ to HfO₂, which should shift nothing, yet its vacuum step lies 0.26 ± 0.05 V from that of the stack with no layer, for an unknown cause. So the zero of these shifts is unsure by about that much, and those from the blank were mostly more negative than the measured ones.", "threshold_shift_of_all_cells_V": {"mean": 0.167, "standard_error": 0.069, "cells": 128, "mean_from_the_stack_with_no_layer": 0.431}, "r2SCAN": {"vacuum_step_hafnia_less_silica_eV": -1.3, "slab_gap_eV": 3.547, "highest_filled_state_shares": {"O": 0.96, "Si": 0.0, "Hf": 0.04, "Al": 0.0, "Ti": 0.0}, "lowest_empty_state_shares": {"O": 0.22, "Si": 0.01, "Hf": 0.02, "Al": 0.0, "Ti": 0.74}, "threshold_shift_V": 0.023, "largest_force_left_eV_per_angstrom": 0.119, "dopants": {"Al": {"effective_coordination_number": 4.16, "oxygen_bond_angstrom": 1.794, "share_of_its_oxygens_on_Si": 0.47, "share_of_its_oxygens_on_Hf": 0.42}, "Ti": {"effective_coordination_number": 4.29, "oxygen_bond_angstrom": 1.895, "share_of_its_oxygens_on_Si": 0.44, "share_of_its_oxygens_on_Hf": 0.44}}, "Si_O_Si_bridges": 42, "oxygens_on_one_Si": 12, "O_O_bonds": 0}, "structure_from_the_learned_potentials": {"cell_angstrom": [10.5, 10.5, 29.0], "elements": "O O O O O O Si O Si Si Si O O O O O Si Si Si O O O O O O Si Si Si O O O Si O O O O Si O O O O Si O O O O Si Si O O Si Si O O Si O O O O O Si Si Si Si O O O Si O O O Si O O Hf O O Hf Hf Hf O O O Hf O O O O Hf O O O Hf O O Hf O O O O Hf O Hf O O Hf O O O O O O Hf Hf Hf O Hf Hf O O O Hf Hf O Hf O O O Hf O Hf O O O O O O O O Hf Hf O O Hf O O Al O O O Al O O Al Al O O O Al Ti Al O O Ti O", "tags": "010001100100101110101101100111011110100001101111011100001100000110101010222211121121122122122121222111221222211122111111122211121211212121222211111111111111111111111", "positions_angstrom": [[2.609, 7.785, 8.459], [9.922, 1.74, 12.444], [5.663, 5.964, 8.676], [4.306, 8.141, 6.511], [8.296, 1.01, 6.348], [6.627, 8.3, 11.765], [9.503, 0.202, 12.204], [8.242, 5.737, 7.671], [5.286, 4.387, 8.61], [0.328, 4.695, 14.453], [10.488, 8.053, 6.625], [6.395, 3.799, 7.601], [3.136, 8.785, 14.77], [2.153, 3.563, 5.891], [5.128, 3.838, 10.128], [1.443, 9.854, 9.332], [9.896, 3.357, 12.129], [8.825, 5.439, 6.185], [1.291, 8.255, 9.248], [3.838, 4.085, 7.948], [2.469, 3.702, 10.134], [1.138, 7.45, 13.388], [0.274, 1.742, 6.181], [4.098, 5.113, 13.766], [5.247, 9.982, 13.143], [6.728, 1.001, 6.678], [0.624, 3.317, 6.425], [3.944, 9.027, 13.388], [7.722, 6.734, 10.011], [9.629, 10.409, 10.633], [6.477, 1.127, 8.306], [5.39, 0.503, 9.378], [8.522, 3.915, 12.687], [6.207, 0.166, 10.738], [3.803, 2.895, 12.279], [6.797, 8.0, 7.695], [0.978, 3.314, 9.572], [1.538, 8.068, 6.107], [9.853, 0.628, 8.375], [2.889, 5.972, 6.436], [6.051, 10.086, 6.254], [1.314, 8.607, 12.238], [1.075, 1.736, 9.889], [4.785, 4.361, 5.531], [4.168, 1.493, 9.885], [10.269, 3.774, 10.577], [3.844, 2.942, 10.636], [0.272, 0.4, 9.613], [9.567, 6.902, 5.887], [7.765, 3.741, 15.351], [6.53, 9.87, 12.1], [7.607, 7.017, 11.601], [9.976, 4.324, 5.855], [4.895, 9.647, 8.575], [7.15, 6.618, 8.488], [6.222, 2.207, 5.694], [3.715, 6.48, 16.065], [1.104, 7.844, 10.804], [7.487, 4.775, 5.422], [0.604, 3.731, 7.979], [3.409, 4.463, 6.414], [5.507, 8.925, 7.257], [6.265, 3.812, 5.98], [3.907, 3.47, 13.825], [2.796, 9.29, 12.243], [0.049, 7.833, 8.277], [9.535, 5.713, 14.38], [2.859, 7.511, 6.875], [9.019, 7.301, 12.27], [9.984, 9.557, 6.276], [7.971, 10.396, 12.698], [9.77, 0.587, 6.768], [8.876, 3.557, 21.564], [1.883, 8.808, 21.571], [7.127, 10.221, 22.049], [3.627, 1.162, 23.578], [0.284, 4.737, 19.875], [3.588, 0.632, 18.264], [1.858, 3.318, 19.432], [5.378, 2.309, 23.152], [5.332, 4.127, 17.442], [8.763, 0.701, 18.758], [3.632, 8.853, 23.529], [0.262, 0.658, 18.098], [3.667, 7.5, 19.55], [1.88, 6.086, 21.761], [7.129, 6.412, 23.574], [1.896, 4.535, 17.686], [7.128, 4.971, 22.048], [1.879, 3.558, 21.567], [7.519, 9.265, 16.838], [5.381, 3.555, 21.565], [3.628, 10.221, 22.053], [7.501, 7.595, 19.015], [8.878, 8.806, 21.568], [7.286, 7.159, 16.894], [0.13, 6.412, 23.576], [5.377, 0.834, 21.764], [7.129, 1.163, 23.574], [5.302, 2.932, 14.494], [0.113, 5.989, 18.315], [9.184, 3.351, 17.812], [8.877, 2.309, 23.149], [3.63, 3.604, 23.523], [6.704, 2.016, 19.295], [1.881, 7.557, 23.154], [1.879, 0.836, 21.763], [0.128, 1.164, 23.576], [3.63, 6.41, 23.574], [0.258, 2.117, 19.62], [8.986, 6.274, 17.234], [3.662, 4.793, 19.77], [0.128, 10.223, 22.052], [3.629, 4.971, 22.048], [8.939, 8.976, 19.423], [9.818, 0.895, 16.21], [5.427, 3.566, 19.418], [3.6, 6.075, 18.062], [7.177, 4.446, 19.924], [0.276, 9.993, 19.963], [3.661, 2.254, 19.469], [5.379, 7.558, 23.15], [1.879, 2.309, 23.152], [0.128, 8.854, 23.527], [5.574, 8.322, 19.472], [3.449, 10.05, 19.983], [5.13, 9.704, 18.101], [8.878, 0.833, 21.761], [1.844, 8.592, 19.443], [5.377, 8.806, 21.565], [6.766, 0.452, 17.94], [7.018, 9.864, 19.915], [5.379, 6.083, 21.759], [1.873, 1.999, 17.519], [7.126, 8.854, 23.524], [0.093, 3.492, 15.577], [7.129, 3.605, 23.526], [1.8, 7.073, 17.976], [0.126, 3.605, 23.523], [0.128, 4.973, 22.049], [8.879, 7.558, 23.153], [8.879, 6.085, 21.762], [10.433, 7.468, 19.631], [8.66, 2.76, 19.561], [5.503, 6.87, 17.895], [6.842, 5.855, 12.554], [9.853, 7.42, 13.788], [7.426, 1.671, 16.463], [9.242, 8.461, 14.978], [1.536, 5.536, 15.078], [1.785, 3.337, 16.304], [0.612, 4.033, 13.015], [10.0, 9.216, 17.656], [9.175, 9.673, 16.163], [8.978, 2.633, 16.189], [5.077, 1.505, 17.107], [6.726, 6.209, 15.035], [0.168, 9.679, 12.757], [7.907, 4.934, 14.009], [2.89, 6.826, 14.608], [5.531, 6.19, 13.699], [2.772, 3.077, 14.899], [1.975, 9.971, 17.917], [6.036, 2.942, 16.139], [4.409, 7.446, 13.259]]}, "structure_after_r2SCAN": {"cell_angstrom": [10.5, 10.5, 29.0], "elements": "O O O O O O Si O Si Si Si O O O O O Si Si Si O O O O O O Si Si Si O O O Si O O O O Si O O O O Si O O O O Si Si O O Si Si O O Si O O O O O Si Si Si Si O O O Si O O O Si O O Hf O O Hf Hf Hf O O O Hf O O O O Hf O O O Hf O O Hf O O O O Hf O Hf O O Hf O O O O O O Hf Hf Hf O Hf Hf O O O Hf Hf O Hf O O O Hf O Hf O O O O O O O O Hf Hf O O Hf O O Al O O O Al O O Al Al O O O Al Ti Al O O Ti O", "tags": "010001100100101110101101100111011110100001101111011100001100000110101010222211121121122122122121222111221222211122111111122211121211212121222211111111111111111111111", "positions_angstrom": [[2.609, 7.785, 8.459], [10.081, 1.712, 12.383], [5.663, 5.964, 8.676], [4.306, 8.141, 6.511], [8.296, 1.01, 6.348], [6.819, 8.315, 11.769], [9.64, 0.181, 12.186], [8.242, 5.737, 7.671], [5.286, 4.387, 8.61], [0.546, 4.591, 14.337], [10.488, 8.053, 6.625], [6.395, 3.799, 7.601], [3.315, 8.682, 14.751], [2.153, 3.563, 5.891], [5.171, 3.801, 10.106], [1.492, 9.88, 9.191], [10.014, 3.315, 12.044], [8.825, 5.439, 6.185], [1.302, 8.287, 9.22], [3.838, 4.085, 7.948], [2.516, 3.687, 10.116], [1.29, 7.422, 13.32], [0.274, 1.742, 6.181], [4.269, 5.031, 13.537], [5.406, 9.946, 13.171], [6.728, 1.001, 6.678], [0.624, 3.317, 6.425], [4.107, 8.978, 13.369], [7.784, 6.764, 9.957], [9.769, 10.332, 10.63], [6.477, 1.127, 8.306], [5.419, 0.479, 9.376], [8.623, 3.83, 12.58], [6.242, 0.151, 10.739], [3.91, 2.752, 12.187], [6.797, 8.0, 7.695], [1.032, 3.307, 9.535], [1.538, 8.068, 6.107], [9.853, 0.628, 8.375], [2.889, 5.972, 6.436], [6.051, 10.086, 6.254], [1.452, 8.637, 12.237], [1.132, 1.729, 9.849], [4.785, 4.361, 5.531], [4.179, 1.456, 9.817], [10.312, 3.77, 10.502], [3.887, 2.893, 10.57], [0.33, 0.399, 9.564], [9.567, 6.902, 5.887], [8.046, 3.605, 15.246], [6.66, 9.875, 12.089], [7.743, 7.002, 11.544], [9.976, 4.324, 5.855], [4.895, 9.647, 8.575], [7.15, 6.618, 8.488], [6.222, 2.207, 5.694], [4.065, 6.27, 15.823], [1.192, 7.934, 10.789], [7.487, 4.775, 5.422], [0.604, 3.731, 7.979], [3.409, 4.463, 6.414], [5.507, 8.925, 7.257], [6.265, 3.812, 5.98], [4.146, 3.396, 13.666], [2.946, 9.292, 12.251], [0.049, 7.833, 8.277], [9.725, 5.565, 14.242], [2.859, 7.511, 6.875], [9.198, 7.218, 12.135], [9.984, 9.557, 6.276], [8.097, 10.431, 12.673], [9.77, 0.587, 6.768], [9.271, 3.287, 21.306], [2.278, 8.538, 21.313], [7.521, 9.952, 21.791], [4.021, 0.892, 23.32], [0.68, 4.5, 19.63], [3.953, 0.4, 18.02], [2.229, 3.072, 19.199], [5.773, 2.039, 22.894], [5.631, 3.972, 17.23], [9.13, 0.487, 18.508], [4.027, 8.583, 23.271], [0.634, 0.418, 17.854], [4.061, 7.241, 19.311], [2.274, 5.816, 21.503], [7.524, 6.142, 23.315], [2.254, 4.293, 17.463], [7.523, 4.701, 21.79], [2.274, 3.288, 21.309], [7.878, 9.107, 16.713], [5.776, 3.285, 21.307], [4.022, 9.951, 21.795], [7.872, 7.356, 18.765], [9.273, 8.536, 21.309], [7.713, 6.996, 16.663], [0.524, 6.142, 23.318], [5.772, 0.564, 21.506], [7.523, 0.893, 23.316], [5.592, 2.925, 14.276], [0.511, 5.743, 18.058], [9.536, 3.14, 17.608], [9.272, 2.039, 22.891], [4.024, 3.334, 23.265], [7.072, 1.78, 19.09], [2.275, 7.287, 22.895], [2.273, 0.566, 21.505], [0.522, 0.894, 23.318], [4.025, 6.14, 23.316], [0.638, 1.862, 19.385], [9.382, 6.062, 16.993], [4.046, 4.543, 19.539], [0.523, 9.953, 21.794], [4.023, 4.701, 21.79], [9.307, 8.743, 19.158], [10.149, 0.706, 15.971], [5.8, 3.321, 19.19], [4.033, 5.829, 17.828], [7.547, 4.204, 19.672], [0.652, 9.74, 19.699], [4.026, 2.004, 19.23], [5.774, 7.288, 22.891], [2.273, 2.039, 22.893], [0.522, 8.584, 23.269], [5.925, 8.129, 19.197], [3.881, 9.774, 19.72], [5.495, 9.52, 17.819], [9.273, 0.563, 21.503], [2.229, 8.325, 19.185], [5.771, 8.536, 21.307], [7.115, 0.275, 17.699], [7.398, 9.632, 19.66], [5.774, 5.813, 21.501], [2.211, 1.76, 17.28], [7.521, 8.585, 23.266], [0.375, 3.331, 15.4], [7.523, 3.336, 23.268], [2.207, 6.822, 17.734], [0.52, 3.335, 23.265], [0.523, 4.703, 21.791], [9.274, 7.288, 22.894], [9.274, 5.815, 21.504], [10.812, 7.233, 19.345], [9.04, 2.501, 19.338], [5.874, 6.715, 17.61], [6.99, 5.816, 12.426], [10.021, 7.249, 13.647], [7.744, 1.479, 16.202], [9.304, 8.203, 14.856], [1.724, 5.467, 14.961], [2.059, 3.108, 16.118], [0.774, 3.976, 12.873], [10.368, 9.0, 17.377], [9.478, 9.508, 15.947], [9.28, 2.442, 15.994], [5.412, 1.355, 16.876], [6.942, 6.03, 14.884], [0.307, 9.692, 12.794], [8.068, 4.823, 13.916], [3.087, 6.741, 14.51], [5.692, 6.109, 13.583], [3.045, 2.95, 14.735], [2.35, 9.727, 17.688], [6.344, 2.8, 15.924], [4.583, 7.406, 13.182]]}, "run_times": ["melt and quench of 2 cells with the learned potential PET-MAD, 64 runs (165 atoms): 2,324 to 6,083 s each on 4 vCPUs (AMD EPYC, Intel Xeon).", "r²SCAN relaxation, 128 runs (165 atoms): 109 to 715 s each on 16 vCPUs (AMD EPYC, Intel Xeon).", "HSE06 single point, 4 runs (165 atoms): 461 to 932 s each on 16 vCPUs (AMD EPYC, Intel Xeon)."]}